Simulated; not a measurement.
{"formula": "Na2InNpCl6", "space_group": "R3", "property": "orbital make-up of the electronic states", "method": {"name": "r²SCAN+U (U = 1 eV on Np), with Löwdin's projections of the states", "program": "dft", "known_error": "We haven't tested it with a U on an f shell, and without a U another choice of orbitals often changes a share by 10 to 60% of itself, and typically moves a centre by 0.1 eV, or by 0.3 for an early metal's d and 0.7 for a metal's p."}, "notes": ["The DFT code projects the states on free atoms' orbitals, made orthogonal by Löwdin's method, and our own script averages over energy, so counts and shares are approximate.", "A shell's centre is the mean energy of the middle 80% of its filled states, over all its element's atoms, and its marks are the means around their 10% and 90% points. Its count includes its share of the bonds, so a formally empty shell has one too.", "Energies are from the valence-band top, and states are counted down to −12 eV, or −17 for In 5s, In 5p, Np 6d and Cl 3p. A shell may have gaps between its marks, so its centre is a mean and needn't be a level. Weight in a distant band can pull a mark far out, and the centre too.", "The U lowers the filled states of the shell that it acts on and raises the empty ones, so these figures depend on its size.", "In reality the 5f states of Np are much changed by spin–orbit coupling and by correlation, which are left out, so their figures are only a rough guide.", "The shares of the highest filled and the lowest empty state are means over any states that are degenerate with them. Those within 0.3 eV can differ, since a flatter band nearby can outweigh that state.", "The rest of the states lies in shells that aren't named, such as most elements' outer s, or in no orbital, as between the atoms. Most metals' empty p shells aren't projected on, so their neighbours' counts and shares take in part of that weight.", "The d shell of Np is wide enough to take in part of the neighbours' states, so its weight in the filled states can be too high.", "These states are calculated without spin–orbit coupling, which would split In 5p.", "The remaining notes are on the crystal's structure and ground state.", "The ground state's moments on neptunium are the spins alone, without the orbital moments that spin–orbit coupling brings. The real moments on neptunium, and their order, may be quite different, or they may vanish.", "r²SCAN+U can choose the wrong magnetic order, or give one to a crystal that really has none."], "caution": "The crystal's structure or ground state is in some doubt; see the notes after the results.", "values": {"filled_shells": {"In 5s": {"electrons_per_atom": 1.9, "centre_eV": -2.41, "lower_mark_eV": -4.7, "upper_mark_eV": -0.8}, "In 5p": {"electrons_per_atom": 0.7, "centre_eV": null, "lower_mark_eV": null, "upper_mark_eV": -2.6}, "Np 6d": {"electrons_per_atom": 1.6, "centre_eV": null, "lower_mark_eV": null, "upper_mark_eV": -2.9}, "Np 5f": {"electrons_per_atom": 4.2, "centre_eV": -0.28, "lower_mark_eV": -1.9, "upper_mark_eV": 0.0}, "Cl 3p": {"electrons_per_atom": 5.5, "centre_eV": -3.09, "lower_mark_eV": -4.0, "upper_mark_eV": -2.3}}, "shares_within_0.3_eV_of_the_valence_band_top_percent": {"Np 5f": 88, "Cl 3p": 9, "In 5s": 2, "the rest": 1}, "shares_within_0.3_eV_of_the_conduction_band_bottom_percent": {"Np 5f": 95, "Cl 3p": 2, "Np 6d": 1, "In 5p": 1, "the rest": 2}, "shares_of_the_highest_filled_state_percent": {"Np 5f": 77, "Cl 3p": 14, "In 5s": 7, "In 5p": 1, "the rest": 1}, "shares_of_the_lowest_empty_state_percent": {"Np 5f": 95, "In 5p": 4, "the rest": 1}, "other_spins_edge_below_the_valence_band_top_eV": 0.72, "other_spins_edge_above_the_conduction_band_bottom_eV": 0.55, "top_and_bottom_have_opposite_spins": false}, "structure": {"cell": {"a": 7.21, "c": 19.512}, "sites": [["Na", "3a", 0, 0, 0], ["Na", "3a", 0, 0, 0.4879], ["In", "3a", 0, 0, 0.2061], ["Np", "3a", 0, 0, 0.6857], ["Cl", "9b", 0.0133, 0.3438, 0.753], ["Cl", "9b", 0.0216, 0.6044, 0.2572]], "relaxed_in": "r²SCAN+U (U = 1 eV on Np)", "starting_structure": "a calculated one from the Alexandria database"}, "ground_state": {"method": "r²SCAN+U", "program": "dft", "energy_above_hull_meV_per_atom": 46, "magnetic_order": "ferromagnetic", "kind_of_order_is_decided_in_this_method": false}, "notes_on_the_results": {"notes": ["Part of In 5p lies far down, among the s bands, which pull its lower mark down to −15.1 eV, and can pull its centre too, which comes out at −5.21 eV, so neither is given as a value.", "Part of Np 6d lies far down, among the s bands, which pull its lower mark down to −15.3 eV, and can pull its centre too, which comes out at −5.59 eV, so neither is given as a value.", "The remaining notes are on the crystal's structure and ground state.", "The magnetic order is undecided, since the lowest states are too close to rank with confidence. The spins lie 7.2 Å or more apart and hardly couple, so they would be paramagnetic at all but the lowest temperatures.", "The electrons with a U may settle in several states, and this is the lowest that a search found in this cell."]}, "run_times": {"this_property": ["r²SCAN+U single point with density of states (10 atoms, 5×5×5 k-mesh, 10×10×10 k-mesh for the density of states, spin-polarised): 1.9 min on 16 vCPUs (Intel Xeon)."]}}